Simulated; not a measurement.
{"film": "amorphous InGaZnO₄ (cooled at 270 K/ps)", "defect": "an oxygen vacancy", "method": "Plane-wave PAW DFT in VASP 6.6.1, with the potentials In_d, Ga_d_GW, Zn, O and H, at 450 eV, in a periodic amorphous cell of about 72 metal atoms, made self-consistent at the one k-point (¼, ¼, ¼). Each run begins with a rough one in PBEsol, which in a charged cell gives a BRMIX warning, as it starts from neutral atoms. Every run is a single point at a structure that r²SCAN relaxed in our DFT code, in a cell that a learned potential had quenched. A defect's structure is a minimum from a search about one site. It needn't be the lowest there, nor its charge the stable one. The cell has one defect for about 100 O, and a uniform background cancels any charge. Its O are matched to the perfect film's by the least movement, which also names any vacant site, and a distance from the defect is from the nearest of that site and its H. r²SCAN and LAK are meta-GGAs, and HSE06 is a screened hybrid. A quadrupole coupling, as NMR sees it, is C_Q = eQV_zz/h, where V_zz is the largest principal value in size of the electric field gradient at the nucleus, with the atoms at rest and no spin. η is that tensor's asymmetry, from 0 to 1, and near 1 the sign of C_Q means little. Q is 2.85783 for ²H, −25.58 for ¹⁷O, 772 for ¹¹⁵In, 107 for ⁷¹Ga and 122 for ⁶⁷Zn, in mb (Pyykkö, Mol. Phys. 116, 1328, 2018), the last good to 8%. The cores are frozen, so their polarisation is left out. The atoms described are any H, any hydroxyl's O, the nearest metal to any H on metal and, where electrons are trapped, the nearby metal or pair of metals whose spheres gain most s electrons in r²SCAN. Beside an H, those must also match the metals that hold the electrons in our DFT code. If that leaves no O or no metal, the most changed one is added, which is that within 4 Å whose 1s level the defect moves most, up or down. In, Ga and Zn count as bonded to O within 2.65, 2.35 and 2.5 Å, and to H within 2.45, 2.2 and 2.25, and H to O within 1.3.", "film's_making": "The film is modelled by 8 cubic, periodic and stoichiometric cells of 168 atoms, with no surface and no hydrogen of their own. A learned potential cooled each from a melt, at 270 K/ps from 1,900 to 700 K, at no pressure. r²SCAN relaxed the cells to zero pressure, though a cube keeps a shear stress of about 1 GPa, and aged them: it put a vacancy (neutral, and +2) or a proton at each O, or a hydride beside each metal atom, relaxed, undid that and relaxed again, and kept any form that was over 0.04 eV lower with no O–O or metal–metal bond. A wider search can still find lower ones. A sputtered or ALD film isn't made so, and its structure may differ.", "known_errors": "Against PySCF's r²SCAN with all electrons in 11 small molecules, the gradients at In, Ga and Zn were on average 10 to 12% too small with the usual potentials, and 2 to 4% with semicore ones, which free the next s and p shells. With either they were about 4% too small at O, and 3% too large at H. In four cells of amorphous InGaZnO₄, semicore potentials raised In's by 10%, Ga's by 9% and Zn's by 4%. No value here is corrected for that. In five defects' cells with the usual potentials, a cutoff of 600 eV or four k-points moved an element's in r²SCAN by under 1% on average. No larger cell was tried, and no second code has repeated a film.", "lab_check": "Against seven measured couplings of Zn, Ga and O in crystalline oxides and hydroxides, r²SCAN's median miss was 20%, which misses our bar of 15%, LAK's 20% and HSE06's 18%. r²SCAN's were 20 to 26% too small at three Ga, 43% at the one Zn, and up to 17% too large at three O. With semicore potentials, which we tried afterwards, its median miss was 18%. We found none at In or H, or in a film.", "series": "Quadrupole couplings: oxygen vacancies in amorphous InGaZnO₄ (cooled at 270 K/ps)", "cell": {"name": "cell 4, site 79", "atoms_with_no_defect": "In24 Ga24 Zn24 O96", "side_Å": 12.87, "film's_density_g/cm³": 5.75}, "charge": "0", "metals_about_the_vacant_site_in_the_perfect_film": "InGaZn2", "atoms_within_4_Å_of_the_defect_or_described_below,_by_their_numbers_in_this_cell,_xyz_in_Å": "the vacant site: 0.00 0.00 0.00; Ga 26: 0.90 -0.88 0.82; In 13: 0.83 1.00 -1.41; Zn 61: -1.58 -0.83 -1.21; Zn 58: -1.89 1.60 0.50; O 165: -0.52 -2.02 1.52; O 113: -0.85 2.41 -0.90; O 106: 1.42 0.09 2.38; O 139: -0.95 0.29 -2.61; O 81: -3.02 0.21 -0.24; O 73: 1.95 -2.38 0.17; O 87: -1.69 -2.67 -0.99; O 161: -1.51 1.84 2.35; O 121: 1.68 -0.58 -2.84; In 12: 0.50 1.98 2.90; O 148: 2.63 2.30 -0.90; Zn 67: -0.73 -3.62 0.39; Ga 27: -1.83 -1.79 2.78; O 122: 1.29 3.27 1.41; O 98: 3.75 -0.40 -0.64; Zn 60: -1.86 2.12 -2.69; In 4: 2.77 -2.07 -1.85", "nuclei": [{"nucleus": "¹⁷O of atom 81", "is": "the most changed O within 4 Å", "neighbours_(and_how_many_O_each_metal_has)": "Ga at 1.91 Å (4 O), Zn at 1.94 Å (3 O), Zn at 2.02 Å (3 O), Zn at 2.21 Å (6 O)", "from_the_defect_Å": 3.03, "in_the_perfect_film": "Ga at 1.87 Å (4 O), Zn at 1.99 Å (4 O), Zn at 2.07 Å (4 O), Zn at 2.15 Å (6 O)", "moved_from_there_Å": 0.05, "in_the_perfect_film_in_r²SCAN": {"C_Q_MHz": -2.84, "η": 0.71}, "C_Q_MHz": {"r²SCAN": 2.69, "LAK": 2.55, "HSE06": 2.8}, "η": {"r²SCAN": 0.96, "LAK": 0.95, "HSE06": 0.98}}, {"nucleus": "⁷¹Ga of atom 26", "is": "a metal with a share of the trapped electrons", "neighbours": "O at 1.90, 1.95 and 1.95 Å; nearest metal In at 2.92 Å", "from_the_defect_Å": 1.5, "in_the_perfect_film": "O at 1.84, 1.84, 1.88 and 1.88 Å; nearest metal Zn at 3.14 Å", "moved_from_there_Å": 0.41, "s_electrons_gained_in_r²SCAN": 0.1, "in_the_perfect_film_in_r²SCAN": {"C_Q_MHz": 7.9, "η": 0.97}, "C_Q_MHz": {"r²SCAN": 12.7, "LAK": 13.5, "HSE06": 13.3}, "η": {"r²SCAN": 0.53, "LAK": 0.66, "HSE06": 0.53}}, {"nucleus": "¹¹⁵In of atom 13", "is": "a metal with a share of the trapped electrons", "neighbours": "O at 2.22, 2.25, 2.25, 2.28 and 2.30 Å; nearest metal Ga at 2.92 Å", "from_the_defect_Å": 1.92, "in_the_perfect_film": "O at 2.13, 2.14, 2.20, 2.23, 2.23 and 2.24 Å; nearest metal Zn at 3.03 Å", "moved_from_there_Å": 0.27, "s_electrons_gained_in_r²SCAN": 0.06, "in_the_perfect_film_in_r²SCAN": {"C_Q_MHz": -149, "η": 0.41}, "C_Q_MHz": {"r²SCAN": -128, "LAK": -143, "HSE06": -141}, "η": {"r²SCAN": 0.31, "LAK": 0.27, "HSE06": 0.27}}], "other_atoms_within_4_Å": {"columns": "the atom (and its neighbours), its distance from the defect in Å, C_Q in MHz in the perfect film in r²SCAN, the same here in r²SCAN, LAK and HSE06, and η here in r²SCAN", "rows": ["Zn 61 (3 O, was 4 O) 2.16 -25.4 43.8 44.3 44.3 0.70", "Zn 58 (3 O, was 4 O) 2.53 25.9 50.0 51.0 50.5 0.19", "O 165 (Ga2Zn) 2.58 5.98 6.00 5.63 6.18 0.58", "O 113 (InZn3) 2.71 2.24 1.81 1.78 1.83 0.21", "O 106 (InGa2) 2.77 5.94 6.02 5.56 6.32 0.37", "O 139 (In2Zn2) 2.79 2.22 2.33 2.20 2.34 0.40", "O 73 (InGa2) 3.08 5.22 4.75 4.48 4.97 0.84", "O 87 (InZn3) 3.32 2.40 2.80 2.68 2.88 0.44", "O 161 (InGaZn) 3.34 5.59 5.63 5.21 5.87 0.03", "O 121 (In4, was In3) 3.35 3.67 3.04 2.84 3.24 0.35", "In 12 (5 O) 3.55 -116 -116 -115 -121 0.54", "O 148 (In3Ga) 3.61 2.58 2.28 2.13 2.38 0.49", "Zn 67 (4 O) 3.72 25.9 24.6 25.2 25.1 0.47", "Ga 27 (4 O) 3.78 12.3 -15.4 -15.4 -16.1 0.90", "O 122 (In2Zn2) 3.78 3.31 3.28 3.15 3.37 0.58", "O 98 (InGaZn) 3.82 4.27 4.24 4.00 4.39 0.96", "Zn 60 (4 O) 3.90 22.8 22.4 22.9 22.6 0.45", "In 4 (6 O) 3.93 180 147 146 157 0.25"]}, "run_times": ["r²SCAN ground state, with core levels and field gradients, in VASP, 2 runs (167 to 168 atoms): 773 to 1,027 s each on 16 vCPUs (AMD EPYC, Intel Xeon).", "LAK ground state, with core levels and field gradients, in VASP (167 atoms): 1,146 s on 16 vCPUs (AMD EPYC).", "HSE06 ground state, with core levels and field gradients, in VASP (167 atoms): 3,123 s on 16 vCPUs (AMD EPYC)."]}